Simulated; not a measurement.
{"title": "Selective deposition: H₂ [hydrogen] on what MoOF₄ [tetrafluorooxomolybdenum] leaves on methylated amorphous SiO₂ (a model of SiOCH), with 2.8 Si–CH₃ and 1.4 OH per nm²", "notation": "A star marks what is bound to the surface. Where an atom is called the face's, it may be the fragment's.", "series": [{"series": "Selective deposition: H₂ [hydrogen] on what MoOF₄ [tetrafluorooxomolybdenum] leaves on each surface", "what_changes": "the surface"}, {"series": "Selective deposition: H₂ [hydrogen] on what each precursor leaves on methylated amorphous SiO₂ (a model of SiOCH), with 2.8 Si–CH₃ and 1.4 OH per nm²", "what_changes": "the precursor"}, {"series": "Selective deposition: each co-reactant on what MoOF₄ [tetrafluorooxomolybdenum] leaves on methylated amorphous SiO₂ (a model of SiOCH), with 2.8 Si–CH₃ and 1.4 OH per nm²", "what_changes": "the co-reactant"}], "method": {"slab": "The slab was cut from a glass that the learned potential PET-MAD-S 1.6 quenched from the melt, and that r²SCAN+rVV10 relaxed to zero stress. Its lower part is held, and the cut bonds there are capped with H or OH. That potential chose which silanols to condense, and CH₃ then took the place of four of the six OH that were left. One OH lies in the open, and the other is sheltered, on a Si that also bears a CH₃. r²SCAN+rVV10 relaxed that, and found none of a learned potential's annealed forms lower. It carries the product of the fastest first reaction that was found, O–H* + MoOF₄ → O–MoOF₃* + HF. For this record DFT relaxed all but the 34 held atoms of the slab's 113 (MoSi₂₉C₄H₁₉O₅₇F₃), in a periodic cell of 12.05 by 12.04 Å at 91° (1.45 nm²) that is 27.5 Å high.", "dft": "Plane-wave PAW DFT, with a cutoff of 570 eV (around which the plane waves fade out), the Γ point alone, Gaussian smearing of 0.01 eV and a dipole correction. Each gas is one molecule in a box, at the same cutoff. Structures were converged on r²SCAN+rVV10's own forces, to 0.03 eV/Å unless a doubt says otherwise, by our optimiser, in which a learned potential only chooses the next point. Each energy is then a single point with a search for lower electronic states, magnetic ones included. The values in HSE06-D3(BJ), optB88-vdW, rev-vdW-DF2 and ωB97M-V are such single points on r²SCAN+rVV10's structures, and not those methods' own minima or saddles.", "search_for_poses": "The bound state is the lowest unreacted one that the searches for reactions met, so only places near the reacting sites were tried.", "search_for_reactions": "The sorts of reaction were chosen by rule, from the molecule's groups and the face's sites. Each was searched with the potential PET-MAD (PET-MAD-S 1.6, learned from r²SCAN without spin), with D3(BJ) added, from many docked starts at a few sites of each kind, by climbing from half-made bonds and by driving them. A second search with a learned potential proposed further paths. DFT followed the likeliest paths of the likeliest sorts, going by their tops and by how firmly their products are held. A product is its own path's, and a lower one may lie at another site. A saddle has a negative curvature in DFT, and was followed down on both sides. No barrier was searched for between the gas, the bound state and a path's own start. A lower path, or another reaction altogether, may exist.", "warnings": "The optimiser's points go through the program's interface for dynamics, which can warn of a trajectory's energy whenever the search jumps to an unrelated structure. A real change of electronic state at a given structure shows against its single point, and is then listed as a doubt.", "states": "All of these are r²SCAN+rVV10's, unless a key names another method. An atom's number is its place in the cell, and a bonded neighbour is any atom within about 1.3 times the sum of the covalent radii, which at a saddle can be a mere contact. Energies count from the surface before the step, with any arriving gas far away. An imaginary wavenumber is from DFT's curvature along a direction that the optimiser's model gave, so its size is a lower limit. A slab's gap and edges are those of the whole thin slab at its k-points, surface states and underside included, so they aren't the material's own. Where a molecule has no bound empty level, its LUMO is a state of its box. The dipole is the whole cell's, and is positive where its positive end is on top. Lists of vibrations hold the other atoms still, and so can give a smaller imaginary one. Positions are those of the molecule and the atoms that hold it, with the vacuum along +z."}, "known_errors": ["This method's transition states missed our check against measurements: r²SCAN+rVV10 put 18 of 19, mostly of small molecules on silicon and metals, lower against the gas than experiments do, and was off by 0.38 eV on average (76% of their mean size, or 3.7 decades in a rate at 250 °C), and rev-vdW-DF2 by 0.30 eV (59%). A second check judged r²SCAN+rVV10's mean errors by pass marks that we fixed beforehand. Its measurements are mostly of small molecules, and its desorptions mostly of weakly bound ones, near 200 K. The 55 free-energy barriers to desorption from metals were 22% off, mostly too high, which passes, but is no better than guessing one value for all (rev-vdW-DF2 was 30% off, mostly too low, and misses). Without Au and Ag r²SCAN+rVV10's error is 32%, which would miss. The 31 on bare oxides and graphite were 18% off, which passes (rev-vdW-DF2 was 29% off, and misses). The 20 prefactors of desorption were 1.5 decades off, mostly too high, which only just passes, but is no better than guessing one value for all. The 16 free-energy barriers to a first reaction on metals were 26% off, mostly too low, which misses (rev-vdW-DF2 was 26% off, mostly too low, and misses). The 14 free-energy barriers to a layer's decomposition on metals were 51% off, mostly too high, which misses, and is no better than guessing one value for all (rev-vdW-DF2 was 50% off, and misses). The worst was four times too high, in a perfect layer that left its fragments no free site, and 3 more layers gave no value. The 10 chances that a precursor reacts at a collision were 4.2 decades off, too high in 8, which misses, and is no better than guessing one value for all (rev-vdW-DF2 was 4.0 decades off, too high in 8, and misses). About half of those references are our estimates from the dose that saturates a face, whereas the calculation is for its best site. The 12 chances that H₂ or CH₄ reacts at a collision with a metal were 1.6 decades off, too high in 12, which passes (rev-vdW-DF2 was 1.0 decades off, too high in 10, and passes). The 43 full layers' densities were 27% off, which misses. On metals the outcome was right for 42 of 43 molecules that react on heating, and 18 of 27 that leave whole, which misses. Another 5 of its slowest cases hadn't ended. No rate was checked for a precursor of Mo, Ru or Hf, on a native oxide, or for any precursor on a layer.", "In r²SCAN+rVV10, 39 bound states moved by 0.02 eV on average (1% of the binding), and by 0.2 eV at most. The tops of 34 fastest reactions moved by 0.11 eV (11% of the barrier): four were lower by 0.1 to 0.5 eV, and three were higher, the worst by 0.8 and 1.2 eV. Once a slower reaction's top fell by 0.5 eV, which made it the fastest. Both searches share their potentials and their rules for sites, so they can miss the same path.", "Outside the rates, energies are electronic ones, extrapolated to no smearing, with no zero-point, thermal or entropy terms and no spin–orbit coupling. They hold for this slab and coverage, and the slab's size wasn't varied for this case.", "The face is one ideal slab, without steps, defects or impurities other than any that its description names, and it carries one such molecule in each cell.", "These are calculated steps on ideal slabs, and no forecast of whether or where a film grows, even where the methods agree. A rule that we built on such steps called 22 of 50 published cases of selective deposition rightly (44%), where always saying “no selectivity” gets 25.", "The SiOCH slab may not be in its lowest form. "], "doubts": ["This is one patch of 1.5 nm² of one glass, whose sites differ from each other and from other patches'. It has strained small rings, and hollows about 5 Å deep. Its methyls are all on top, where a real low-k film also has them inside, and often pores."], "binding": {"reference": "The binding counts from another form of the surface, 0.03 eV below the prepared one in r²SCAN+rVV10, which was met in this search, so that the surface's own rearrangement isn't taken for binding. “The surface alone” below is that form, whose levels and dipole can differ from the prepared one's.", "value": {"quantity": "adsorption energy, which is negative where it binds. With its sign turned it's the barrier to desorption, if none lies in the way of adsorption", "eV": {"r²SCAN+rVV10": -0.11, "HSE06-D3(BJ)": -0.11, "optB88-vdW": -0.11, "rev-vdW-DF2": -0.11, "ωB97M-V": -0.11}, "agreement": "The slab's 5 methods with dispersion agree on the sign, and span 0.00 eV, or 0% of r²SCAN+rVV10's value."}, "held_by": "no bond or hydrogen bond, going by distances", "shortest_distances_Å": {"its H to the face's Mo": 2.74}, "states": {"the surface alone": {"bonded_neighbours_Å": {"Mo109": "O110 1.66, O106 1.85, F113 1.85, F112 1.85, F111 1.86"}, "bader_charges_e": {"Mo109": 2.96}, "gap_eV": {"r²SCAN+rVV10": 2.72, "HSE06-D3(BJ)": 3.85}, "band_edges_from_the_vacuum_eV": {"r²SCAN+rVV10": {"highest_filled": -7.99, "lowest_empty": -5.27}, "HSE06-D3(BJ)": {"highest_filled": -8.81, "lowest_empty": -4.96}}, "dipole_e_Å": -0.36}, "the free molecule": {"bonded_neighbours_Å": {"H114": "H115 0.74", "H115": "H114 0.74"}, "bader_charges_e": {"H114": 0.0, "H115": 0.0}, "homo_lumo_gap_eV": {"r²SCAN+rVV10": 10.91, "HSE06-D3(BJ)": 11.49}}, "the bound molecule": {"bonded_neighbours_Å": {"Mo109": "O110 1.66, O106 1.86, F112 1.85, F111 1.85, F113 1.86", "H114": "H115 0.75", "H115": "H114 0.75"}, "bader_charges_e": {"Mo109": 2.96, "H114": -0.01, "H115": 0.03, "sum over the atoms from the gas": 0.02}, "gap_eV": {"r²SCAN+rVV10": 2.91, "HSE06-D3(BJ)": 4.05}, "dipole_e_Å": -0.49}}, "vibrations": {"method": "r²SCAN+rVV10, harmonic, with imaginary wavenumbers written as negative", "moving_atoms": "H2", "zero_point_energy_less_the_reactants_eV": 0.09, "wavenumbers_per_cm": [4342, 535, 295, 240, 217, 183]}, "positions_Å": "O106 11.19 0.85 15.80; Mo109 11.64 0.37 17.53; O110 12.43 1.71 18.10; F111 12.97 -0.72 16.83; F112 11.66 -0.80 18.97; F113 9.85 0.61 17.98; H114 10.10 -1.79 16.86; H115 10.73 -2.07 16.57"}, "reactions": [{"sort": "transfer of its hydrogen to the fragment's F", "equation": "MoOF₃* + H₂ → MoHOF₂* + HF", "reacting_bonds": {"where_the_path's_search_began": "at the grafted Mo, with the molecule's hydrogen going straight to the F", "bonds_to_form": ["H115–F112", "Mo109–H114"], "bonds_to_break": ["H114–H115"], "bonds_free_to_break_or_stay": ["Mo109–F112"]}, "outcome": "One saddle was found on the path.", "reference": "Its energies count from another form of the surface, 0.03 eV below the prepared one in r²SCAN+rVV10.", "values": [{"quantity": "barrier, from the bound molecule to the highest saddle", "eV": {"r²SCAN+rVV10": 1.52, "HSE06-D3(BJ)": 1.6, "optB88-vdW": 1.57, "rev-vdW-DF2": 1.52, "ωB97M-V": 1.63}, "agreement": "The slab's 5 methods with dispersion span 0.11 eV, or 7% of r²SCAN+rVV10's value."}, {"quantity": "energy of the highest saddle, from the reactants apart", "eV": {"r²SCAN+rVV10": 1.41, "HSE06-D3(BJ)": 1.49, "optB88-vdW": 1.46, "rev-vdW-DF2": 1.41, "ωB97M-V": 1.51}, "agreement": "The slab's 5 methods with dispersion agree on the sign, and span 0.10 eV, or 7% of r²SCAN+rVV10's value."}, {"quantity": "reaction energy with all the products on the surface, from the reactants apart", "eV": {"r²SCAN+rVV10": 0.63, "HSE06-D3(BJ)": 0.48, "optB88-vdW": 0.69, "rev-vdW-DF2": 0.67, "ωB97M-V": 0.42}, "agreement": "The slab's 5 methods with dispersion agree on the sign, and span 0.27 eV, or 43% of r²SCAN+rVV10's value."}, {"quantity": "reaction energy with the by-product in the gas, from the reactants apart", "eV": {"r²SCAN+rVV10": 1.3, "HSE06-D3(BJ)": 1.01, "optB88-vdW": 1.3, "rev-vdW-DF2": 1.22, "ωB97M-V": 1.04}, "agreement": "The slab's 5 methods with dispersion agree on the sign, and span 0.29 eV, or 22% of r²SCAN+rVV10's value."}, {"quantity": "desorption energy of the by-product, which includes the surface's relaxation afterwards, with no barrier searched for", "eV": {"r²SCAN+rVV10": 0.67, "HSE06-D3(BJ)": 0.53, "optB88-vdW": 0.61, "rev-vdW-DF2": 0.56, "ωB97M-V": 0.61}, "agreement": "The slab's 5 methods with dispersion agree on the sign, and span 0.14 eV, or 21% of r²SCAN+rVV10's value."}], "notes": ["Where two minima follow each other on the path, the saddle between them wasn't located. They can differ in conformation or in bonding.", "HSE06-D3(BJ)'s values are less sure, since the program warned of the saddle (dispersion reference change)."], "states": [{"state": "the path's start", "is": "a minimum", "energy_eV": -0.06, "lengths_Å": {"H115–F112": 3.17, "Mo109–H114": 3.85, "H114–H115": 0.74, "Mo109–F112": 1.85}}, {"state": "intermediate 1", "is": "a minimum", "energy_eV": 0.0, "lengths_Å": {"H115–F112": 2.69, "Mo109–H114": 3.93, "H114–H115": 0.74, "Mo109–F112": 1.85}}, {"state": "the saddle", "is": "a saddle", "energy_eV": 1.41, "lengths_Å": {"H115–F112": 1.26, "Mo109–H114": 1.93, "H114–H115": 0.95, "Mo109–F112": 2.19}, "angles_deg": {"H114–H115–F112": 153, "Mo109–F112–H115": 64, "H115–H114–Mo109": 80, "F112–Mo109–H114": 63}, "imaginary_wavenumber_per_cm": 884, "bonded_neighbours_Å": {"Mo109": "O110 1.66, O106 1.83, F113 1.85, F111 1.85, F112 2.19, H114 1.93, H115 2.00", "F112": "H115 1.26, Mo109 2.19", "H114": "H115 0.95, Mo109 1.93", "H115": "H114 0.95, F112 1.26, Mo109 2.00"}, "bader_charges_e": {"Mo109": 2.88, "F112": -0.7, "H114": -0.32, "H115": 0.43}, "gap_eV": {"r²SCAN+rVV10": 2.84, "HSE06-D3(BJ)": 3.99}, "dipole_e_Å": -0.29}, {"state": "the path's end", "is": "a minimum", "energy_eV": 0.63, "lengths_Å": {"H115–F112": 0.96, "Mo109–H114": 1.71, "H114–H115": 2.91, "Mo109–F112": 2.55}, "bonded_neighbours_Å": {"Mo109": "O110 1.66, O106 1.90, H114 1.71, F111 1.85, F113 1.86, F112 2.55", "F112": "H115 0.96, Mo109 2.55", "H114": "Mo109 1.71", "H115": "F112 0.96"}, "bader_charges_e": {"Mo109": 2.73, "F112": -0.78, "H114": -0.28, "H115": 0.74}, "gap_eV": {"r²SCAN+rVV10": 3.18, "HSE06-D3(BJ)": 4.36}, "dipole_e_Å": -0.58}, {"state": "the surface after the step", "is": "a minimum", "lengths_Å": {"Mo109–H114": 1.7}, "bonded_neighbours_Å": {"Mo109": "O110 1.66, O106 1.87, H114 1.70, F111 1.85, F113 1.86", "H114": "Mo109 1.70"}, "bader_charges_e": {"Mo109": 2.68, "H114": -0.26}, "gap_eV": {"r²SCAN+rVV10": 3.08, "HSE06-D3(BJ)": 4.3}, "band_edges_from_the_vacuum_eV": {"r²SCAN+rVV10": {"highest_filled": -8.03, "lowest_empty": -4.96}, "HSE06-D3(BJ)": {"highest_filled": -8.85, "lowest_empty": -4.54}}, "dipole_e_Å": -0.39}, {"state": "the leaving gas", "is": "a molecule of HF", "lengths_Å": {"H115–F112": 0.92}, "bonded_neighbours_Å": {"F112": "H115 0.92", "H115": "F112 0.92"}, "bader_charges_e": {"F112": -0.72, "H115": 0.72}, "homo_lumo_gap_eV": {"r²SCAN+rVV10": 9.74, "HSE06-D3(BJ)": 10.74}}], "vibrations_at_its_top": {"method": "r²SCAN+rVV10, harmonic, with imaginary wavenumbers written as negative", "moving_atoms": "H2FMoO", "zero_point_energy_less_the_reactants_eV": 0.12, "wavenumbers_per_cm": [2015, 1747, 1152, 1112, 1046, 629, 530, 385, 364, 244, 197, 163, 151, 85, -875]}, "positions_Å": {"the saddle": "O106 11.25 0.90 15.77; Mo109 11.63 0.10 17.37; O110 13.06 0.73 17.93; F111 12.34 -1.45 16.64; F112 9.80 -1.08 17.16; F113 10.51 1.07 18.46; H114 11.25 -1.19 18.75; H115 10.49 -1.33 18.18", "the surface after the step": "O106 11.12 0.82 15.84; Mo109 11.29 -0.21 17.38; O110 12.09 0.48 18.66; F111 12.58 -1.29 16.62; F113 9.51 0.08 17.82; H114 10.76 -1.76 17.85"}}, {"sort": "transfer of its hydrogen to the fragment's O", "equation": "MoOF₃* + H₂ → MoHF₃(OH)*", "reacting_bonds": {"where_the_path's_search_began": "at the grafted Mo, with the molecule's hydrogen going straight to the O", "bonds_to_form": ["H115–O110", "Mo109–H114"], "bonds_to_break": ["H114–H115"]}, "outcome": "One saddle was found on the path.", "reference": "Its energies count from another form of the surface, 0.08 eV below the prepared one in r²SCAN+rVV10, unlike the binding's. A barrier from the bound molecule, and the rates, take each state from its own form of the surface, and the plain difference of the two states' energies is 0.05 eV smaller.", "values": [{"quantity": "barrier, from the bound molecule to the highest saddle", "eV": {"r²SCAN+rVV10": 2.11, "HSE06-D3(BJ)": 2.25, "optB88-vdW": 2.19, "rev-vdW-DF2": 2.15, "ωB97M-V": 2.33}, "agreement": "The slab's 5 methods with dispersion span 0.22 eV, or 10% of r²SCAN+rVV10's value."}, {"quantity": "energy of the highest saddle, from the reactants apart", "eV": {"r²SCAN+rVV10": 2.0, "HSE06-D3(BJ)": 2.14, "optB88-vdW": 2.09, "rev-vdW-DF2": 2.04, "ωB97M-V": 2.22}, "agreement": "The slab's 5 methods with dispersion agree on the sign, and span 0.22 eV, or 11% of r²SCAN+rVV10's value."}, {"quantity": "reaction energy with all the products on the surface, from the reactants apart", "eV": {"r²SCAN+rVV10": 0.98, "HSE06-D3(BJ)": 0.95, "optB88-vdW": 1.07, "rev-vdW-DF2": 1.07, "ωB97M-V": 0.97}, "agreement": "The slab's 5 methods with dispersion agree on the sign, and span 0.12 eV, or 12% of r²SCAN+rVV10's value."}], "notes": ["The search met a form of the surface 0.08 eV below the one that it began from, and energies count from the lower. A state that doesn't share that form may be too high by about as much."], "states": [{"state": "the saddle", "is": "a saddle", "energy_eV": 2.0, "lengths_Å": {"H115–O110": 1.21, "Mo109–H114": 1.85, "H114–H115": 1.08}, "angles_deg": {"H114–H115–O110": 137, "H115–H114–Mo109": 75}, "imaginary_wavenumber_per_cm": 1601, "bonded_neighbours_Å": {"Mo109": "O110 1.78, O106 1.85, H114 1.85, H115 1.89, F111 1.85, F112 1.86, F113 1.90", "O110": "H115 1.21, Mo109 1.78", "H114": "Mo109 1.85", "H115": "O110 1.21, Mo109 1.89"}, "bader_charges_e": {"Mo109": 2.89, "O110": -0.86, "H114": -0.26, "H115": 0.44, "sum over the atoms from the gas": 0.18}, "gap_eV": {"r²SCAN+rVV10": 2.94, "HSE06-D3(BJ)": 4.05}, "dipole_e_Å": -0.3}, {"state": "the path's end", "is": "a minimum", "energy_eV": 0.98, "lengths_Å": {"H115–O110": 0.98, "Mo109–H114": 1.67, "H114–H115": 2.12}, "bonded_neighbours_Å": {"Mo109": "H114 1.67, F111 1.85, F112 1.85, F113 1.90, O110 1.85, O106 1.88", "O110": "H115 0.98, Mo109 1.85", "H114": "Mo109 1.67", "H115": "O110 0.98"}, "bader_charges_e": {"Mo109": 2.81, "O110": -1.05, "H114": -0.19, "H115": 0.65, "sum over the atoms from the gas": 0.46}, "gap_eV": {"r²SCAN+rVV10": 3.14, "HSE06-D3(BJ)": 4.31}, "dipole_e_Å": -0.37}]}], "rates": {"about": "Rates are by transition-state theory, from each named method's energies on r²SCAN+rVV10's structures, with a value for each temperature. The spread is the range of the methods' logarithms. rev-vdW-DF2 and optB88-vdW are close kin, so their agreement shows little. Gases are ideal, with their translation, rigid rotation, symmetry number and spin. Calculated vibrations are r²SCAN+rVV10's harmonic ones, of the whole molecule and of the surface's light atoms that it engages. A small imaginary one counts as real, and any under 50 cm⁻¹ is raised to that. Estimated vibrations come from a rule of ours, which turns a gas's rigid motions into soft vibrations and is fitted to calculated ones, so their prefactors are only typical ones. On 919 calculated states, most of them outside that fit, it misses the free energy's thermal part by 12% on average (about 13-fold in a rate at 280 °C), and by far more with bulky ligands, so it's shifted to match a like calculated state where there is one. Where H₂ meets a precursor's fragment, the estimate for a top or an added product is instead the median of the like calculated ones, which misses those by 7% on average. Every site is taken to cover 0.2 nm², to match the calculated one, to ignore its neighbours and to trap each molecule that strikes it while it's empty. Desorption follows from that by detailed balance. “At once” marks a constant over kT/h, about 10¹³ s⁻¹, where this theory fails and no spread is given. A reaction's rate is how fast an unreacted site is converted for good, if that were its only reaction. A product can fall back until its by-product leaves, or until a further step uses it up, which is assumed to take a second. Only the time that a site spends unreacted is counted, so a rate can exceed that step's. The rate includes the wait for a molecule, so it can't exceed the collisions, and methods that all reach that limit may still differ on the barrier. Tunnelling, other conformers and a weakly bound molecule's free gliding are left out, so the spread isn't the whole error. These are single steps on an ideal face, and not rates of growth.", "celsius": [150, 250, 350, 450], "gas_pressure_Pa": 10, "log10_collisions_with_a_site_per_second": [5.3, 5.2, 5.2, 5.1], "the_whole_molecule": {"vibrations": "calculated", "entropy_of_adsorption_J_per_mol_K_at_250_C_and_1_bar": -92, "desorption": {"log10_rate_constant_per_second": {"r²SCAN+rVV10": ["at once", "at once", "at once", "at once"], "rev-vdW-DF2": ["at once", "at once", "at once", "at once"], "optB88-vdW": ["at once", "at once", "at once", "at once"], "HSE06-D3(BJ)": ["at once", "at once", "at once", "at once"], "ωB97M-V": ["at once", "at once", "at once", "at once"]}}, "log10_share_of_sites_taken_if_it_did_not_react": {"r²SCAN+rVV10": [-8.4, -8.5, -8.5, -8.5], "rev-vdW-DF2": [-8.4, -8.5, -8.5, -8.6], "optB88-vdW": [-8.4, -8.5, -8.5, -8.6], "HSE06-D3(BJ)": [-8.4, -8.5, -8.6, -8.6], "ωB97M-V": [-8.4, -8.5, -8.5, -8.5], "spread": [0.0, 0.0, 0.1, 0.1]}}, "reactions": [{"equation": "MoOF₃* + H₂ → MoHOF₂* + HF", "vibrations": "calculated", "over_its_transition_state_from_the_bound_molecule": {"log10_prefactor_per_second_at_250_C": 11.3, "arrhenius_activation_energy_eV_at_250_C": {"r²SCAN+rVV10": 1.49, "rev-vdW-DF2": 1.49, "optB88-vdW": 1.54, "HSE06-D3(BJ)": 1.57, "ωB97M-V": 1.6}, "log10_rate_constant_per_second": {"r²SCAN+rVV10": [-6.6, -3.1, -0.8, 0.8], "rev-vdW-DF2": [-6.5, -3.1, -0.8, 0.8], "optB88-vdW": [-7.1, -3.6, -1.2, 0.5], "HSE06-D3(BJ)": [-7.5, -3.9, -1.5, 0.3], "ωB97M-V": [-7.8, -4.2, -1.7, 0.1], "spread": [1.3, 1.1, 0.9, 0.7]}}, "log10_reverse_rate_constant_per_second": {"r²SCAN+rVV10": [4.4, 6.0, 7.0, 7.8], "rev-vdW-DF2": [4.7, 6.3, 7.3, 8.1], "optB88-vdW": [4.5, 6.0, 7.1, 7.9], "HSE06-D3(BJ)": [1.6, 3.7, 5.2, 6.2], "ωB97M-V": [0.6, 3.0, 4.5, 5.7], "spread": [4.1, 3.3, 2.8, 2.4]}, "desorption_of_its_by_product": {"log10_prefactor_per_second_at_250_C": 15.7, "arrhenius_activation_energy_eV_at_250_C": {"r²SCAN+rVV10": 0.59, "rev-vdW-DF2": 0.48, "optB88-vdW": 0.54, "HSE06-D3(BJ)": 0.46, "ωB97M-V": 0.54}, "log10_rate_constant_per_second": {"r²SCAN+rVV10": [8.6, 10.0, 10.9, 11.5], "rev-vdW-DF2": [9.9, 11.0, 11.8, 12.3], "optB88-vdW": [9.3, 10.5, 11.3, 11.9], "HSE06-D3(BJ)": [10.2, 11.3, 12.0, 12.5], "ωB97M-V": [9.2, 10.5, 11.3, 11.9], "spread": [1.6, 1.3, 1.1, 1.0]}}, "log10_chance_that_a_colliding_molecule_reacts_before_it_leaves": {"r²SCAN+rVV10": [-20.2, -16.8, -14.5, -12.9], "rev-vdW-DF2": [-20.2, -16.8, -14.5, -12.9], "optB88-vdW": [-20.8, -17.3, -14.9, -13.2], "HSE06-D3(BJ)": [-21.1, -17.6, -15.2, -13.4], "ωB97M-V": [-21.4, -17.8, -15.4, -13.6], "spread": [1.2, 1.0, 0.9, 0.7]}, "log10_rate_per_site_per_second_if_it_were_the_only_reaction": {"r²SCAN+rVV10": [-15.0, -11.6, -9.4, -7.7], "rev-vdW-DF2": [-15.0, -11.6, -9.4, -7.7], "optB88-vdW": [-15.5, -12.1, -9.8, -8.1], "HSE06-D3(BJ)": [-15.9, -12.4, -10.0, -8.3], "ωB97M-V": [-16.2, -12.6, -10.2, -8.5], "spread": [1.2, 1.0, 0.8, 0.8]}}, {"equation": "MoOF₃* + H₂ → MoHF₃(OH)*", "note": "By r²SCAN+rVV10 at 150 °C its product mostly falls back, so its rate rests on the assumed further step, and would be higher if that is quicker.", "vibrations": "calculated and estimated", "over_its_transition_state_from_the_bound_molecule": {"log10_prefactor_per_second_at_250_C": 11.3, "log10_rate_constant_per_second": {"r²SCAN+rVV10": [-13.4, -8.6, -5.4, -3.1], "rev-vdW-DF2": [-13.8, -9.0, -5.8, -3.4], "optB88-vdW": [-14.4, -9.5, -6.1, -3.7], "HSE06-D3(BJ)": [-15.0, -10.0, -6.6, -4.1], "ωB97M-V": [-16.0, -10.8, -7.2, -4.7], "spread": [2.6, 2.2, 1.8, 1.6]}}, "log10_rate_per_site_per_second_if_it_were_the_only_reaction": {"r²SCAN+rVV10": [-24.0, -21.4, -19.7, -18.4], "rev-vdW-DF2": [-25.1, -22.3, -20.4, -19.1], "optB88-vdW": [-25.1, -22.3, -20.4, -19.1], "HSE06-D3(BJ)": [-23.8, -21.1, -19.4, -18.2], "ωB97M-V": [-24.5, -21.3, -19.6, -18.3], "spread": [1.3, 1.2, 1.0, 0.9]}}]}, "notes_on_the_results": {"doubts": ["The fragment is taken as given. By r²SCAN+rVV10 at 250 °C and 10 Pa it forms at 10^0.1 s⁻¹ for each site."]}, "run_times": ["r²SCAN+rVV10 relaxation, with the learned potential PET-MAD choosing the steps, 9 runs (113 to 115 atoms): 59 to 210 s each on 16 vCPUs (AMD EPYC, Intel Xeon).", "r²SCAN+rVV10 single point, with a search for lower electronic states, 16 runs (113 to 115 atoms): 66 to 460 s each on 16 vCPUs (AMD EPYC, Intel Xeon).", "r²SCAN+rVV10 relaxation of a molecule in the DFT code, with the learned potential PET-MAD choosing the steps, 2 runs (2 atoms): 11 to 37 s each on 8 vCPUs (AMD EPYC, Intel Xeon).", "r²SCAN+rVV10 single point of a molecule in the DFT code, with a search for lower electronic states, 2 runs (2 atoms): 14 to 27 s each on 8 vCPUs (AMD EPYC, Intel Xeon).", "search for the step's paths with the learned potential PET-MAD and D3(BJ), 2 runs (115 atoms): 1,432 to 1,440 s each on 16 vCPUs (Intel Xeon).", "first guesses at the step's saddles with the learned potential PET-MAD and D3(BJ), 2 runs (115 atoms): 468 to 565 s each on 16 vCPUs (AMD EPYC).", "searches for saddles and their ends with a learned potential, and not DFT, 6 runs (115 atoms): 30 to 98 s each on one shared H100.", "turning groups about their bonds, with no energies, 2 runs: 3 s each on 4 vCPUs (AMD EPYC).", "checks of the proposed structures with the learned potential PET-MAD and D3(BJ), 2 runs (115 atoms): 259 to 276 s each on 8 vCPUs (AMD EPYC).", "r²SCAN+rVV10 search for saddles and their ends in the DFT code, with the learned potential PET-MAD choosing the steps, 2 runs (115 atoms): 1,460 to 4,834 s each on 32 vCPUs (Intel Xeon).", "anneals by molecular dynamics, and relaxations with a learned potential, and not DFT, 2 runs (113 to 115 atoms): 44 to 74 s each on one shared H100.", "rev-vdW-DF2 single point of a molecule in the DFT code, with a search for lower electronic states, 2 runs (2 atoms): 11 to 14 s each on 8 vCPUs (AMD EPYC, Intel Xeon).", "optB88-vdW single point of a molecule in the DFT code, with a search for lower electronic states, 2 runs (2 atoms): 9 to 15 s each on 8 vCPUs (AMD EPYC, Intel Xeon).", "HSE06-D3(BJ) single point of a molecule in the DFT code, with a search for lower electronic states, 2 runs (2 atoms): 13 to 15 s each on 8 vCPUs (AMD EPYC, Intel Xeon).", "ωB97M-V single point of a molecule in the DFT code, with a search for lower electronic states, 2 runs (2 atoms): 33 to 49 s each on 8 vCPUs (AMD EPYC, Intel Xeon).", "rev-vdW-DF2 single point, with a search for lower electronic states, 2 runs (113 atoms): 33 to 53 s each on 16 vCPUs (AMD EPYC).", "optB88-vdW single point, with a search for lower electronic states, 2 runs (113 atoms): 131 to 301 s each on 16 vCPUs (Intel Xeon).", "HSE06-D3(BJ) single point, with a search for lower electronic states, 2 runs (113 atoms): 445 to 550 s each on 16 vCPUs (AMD EPYC, Intel Xeon).", "ωB97M-V single point, with a search for lower electronic states, 2 runs (113 atoms): 1,406 to 1,608 s each on 16 vCPUs (Intel Xeon).", "rev-vdW-DF2 single points on 4 structures in the DFT code, with a search for lower electronic states (115 atoms): 1,074 s on 16 vCPUs (Intel Xeon).", "optB88-vdW single points on 4 structures in the DFT code, with a search for lower electronic states (115 atoms): 638 s on 16 vCPUs (Intel Xeon).", "HSE06-D3(BJ) single points on 4 structures in the DFT code, with a search for lower electronic states (115 atoms): 1,851 s on 16 vCPUs (AMD EPYC).", "ωB97M-V single points on 4 structures in the DFT code, with a search for lower electronic states (115 atoms): 2,859 s on 16 vCPUs (AMD EPYC).", "rev-vdW-DF2 single points on 3 structures in the DFT code, with a search for lower electronic states (115 atoms): 217 s on 16 vCPUs (Intel Xeon).", "optB88-vdW single points on 3 structures in the DFT code, with a search for lower electronic states (115 atoms): 290 s on 16 vCPUs (Intel Xeon).", "HSE06-D3(BJ) single points on 3 structures in the DFT code, with a search for lower electronic states (115 atoms): 1,383 s on 16 vCPUs (Intel Xeon).", "ωB97M-V single points on 3 structures in the DFT code, with a search for lower electronic states (115 atoms): 1,665 s on 16 vCPUs (AMD EPYC).", "r²SCAN+rVV10 force constants by finite differences in the DFT code, 7 runs (113 to 115 atoms): 79 to 934 s each on 16 vCPUs (AMD EPYC, Intel Xeon).", "r²SCAN+rVV10 force constants by finite differences in the DFT code, 2 runs (2 atoms): 23 to 49 s each on 8 vCPUs (AMD EPYC, Intel Xeon)."]}